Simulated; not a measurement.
{"formula": "Sr2UO5", "space_group": "P2_1/c", "property": "band gap", "method": {"name": "HSE06, without phonons or spin–orbit coupling, but for the values that name the coupling", "program": "dft", "known_error": "In our three tests on gaps that end in an empty f level, HSE06 without spin–orbit coupling lay 0 to 1.1 eV above the measured optical gap."}, "notes": ["The change that spin–orbit coupling makes to the gap is from HSE06 made self-consistent with it.", "Coordinates of k are in the reciprocal axes of the conventional cell."], "structure": {"cell": {"a": 8.1, "b": 5.678, "c": 11.928, "beta": 108.52}, "sites": [["Sr", "4e", 0.1566, 0.0689, 0.3186], ["Sr", "4e", 0.339, -0.0011, 0.6377], ["U", "2a", 0, 0, 0], ["U", "2b", 0.5, 0, 0], ["O", "4e", 0.0184, 0.2401, 0.6207], ["O", "4e", 0.1081, 0.7086, 0.642], ["O", "4e", 0.2507, 0.1538, 0.9986], ["O", "4e", 0.3948, 0.7019, 0.9262], ["O", "4e", 0.4449, 0.1703, 0.8349]], "relaxed_in": "r²SCAN", "starting_structure": "a calculated one from the Materials Project"}, "values": {"band_gap_eV": 4.09, "gap_type": "indirect, but nearly direct", "valence_top_at": "zone-boundary point k = (0.5, 0.5, −0.5)", "conduction_bottom_at": "zone-boundary point k = (0, 0.5, 0.5)", "least_direct_gap_eV": 4.11, "least_direct_gap_at": "Γ", "band_gap_with_spin_orbit_eV": 3.73, "gap_type_with_spin_orbit": "direct, or nearly so", "least_direct_gap_with_spin_orbit_eV": 3.73}, "ground_state": {"method": "r²SCAN", "program": "dft", "energy_above_hull_meV_per_atom": 0, "band_gap_eV": 2.43, "band_gap_with_spin_orbit_eV": 2.11, "magnetic_order": "none"}, "run_times": {"this_property": ["HSE06 single point with band energies, 2 runs (32 atoms): 2.3 min (9 k-points, bands at 2 k-points) and 7.0 min (18 k-points, bands at 8 k-points) on 16 vCPUs (AMD EPYC).", "HSE06+SOC single point with band energies (32 atoms, 9 k-points, bands at 2 k-points): 12 min on 32 vCPUs (AMD EPYC).", "Together these used 8.7 vCPU-hours."]}}